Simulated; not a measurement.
{"conductor": "Cu2Al3 (D513)", "space_group": "P-3m1 (164)", "shape": "a free-standing wire along [0001]", "atoms_in_the_bare_cut's_repeat": "Al12Cu8", "nominal_diameter_nm_at_r²SCAN's_lattice": 0.86, "series": ["The wires of Cu2Al3 (D513) along [0001]", "Conductors' bare wires of about 0.8 nm in diameter"], "about": "The ballistic conductance counts the channels that are open along the current, with the atoms at rest. It's the most that this perfect periodic structure could pass, with ideal contacts, and isn't a resistivity: a real line conducts far less once it's longer than a mean free path, and roughness can scatter its surface's states most.", "method": "Plane-wave PAW DFT in VASP, in r²SCAN, PBEsol and RPBE, at 450 eV, with the datasets Al and Cu, about 11 Å of vacuum and no dipole correction. The structure is r²SCAN's, and in PBEsol and RPBE it's scaled evenly to that method's own bulk volume, without being relaxed again. The self-consistent run, which gives the work function, has a Gaussian smearing of 0.06 eV, and k-points that span 60 Å or more. In its fixed potential we took the bands and their slopes at 40 k-points in r²SCAN, on a mesh that is 4 times as fine near the Fermi level. Our own script then continued each level linearly across its cell of that mesh, found the chemical potential at 300 K, and averaged the number of open channels over the electrons' energies. The bulk's values are calculated likewise, along the same direction. The nominal diameter and cross-section are those of a cylinder that holds the conductor's atoms at the bulk's mean volume for an atom. The excess energy is at 0 K, over as much of the bulk crystal as its atoms make. 1 fΩ m² is 10⁻¹⁵ Ω m², and one quantum is 77.5 µS.", "structure_found_by": "Of the round cuts of about this diameter through the crystal, we took the one that breaks the fewest bonds for its girth and keeps near the formula, by a count of bonds and not by DFT. It keeps r²SCAN's bulk lattice along its axis, in the shortest repeat. PBEsol relaxed all its atoms, both as cut and from a shaken start with no symmetry. The shaken one ended no lower, to within 7 meV, so r²SCAN then relaxed the other. Longer repeats and other packings weren't searched, so it needn't be the lowest form, and a real wire might reconstruct or break up. r²SCAN's relaxation has 0.1 eV of smearing, and k-points that span 80 Å or more. With those it also tried a start with parallel moments and one with mixed signs. No moment of 0.1 μB stayed that lowers the cell by 3 meV, so the final runs start with no spin. r²SCAN was also searched again with its final run's settings, from parallel and mixed moments, and the lowest settled state is taken if it's over 3 meV lower, in that method alone and with no further relaxation.", "tests": "Our sums gave free electrons' exact conductance within 1% in one, two and three dimensions, but they can miscount at a node or a small gap, usually upwards, unless the mesh there is very fine. Several metals' bulk conductances are within about 1% of those that a second code, our DFT code, gave by another method, and CoSi's and CuAl2's within 3%. A finer mesh moved most tested bulks' by at most about 1%. In six wires, of Cu, Ru, Mo, NiAl, CoSi and NbAs, a cutoff of 600 eV, 5 Å more vacuum or denser k-points in the self-consistent run moved r²SCAN's conductance by at most 1.3%, its excess energy by 0.2% and its work function by 0.09 eV (2%). Two other settings matter more. ", "lab_check": "The conductance hasn't been checked against measurements. The work functions missed our check, on 24 clean faces of ten elements, in films of 1.5 nm or more, against Derry, Kern and Worth's recommended values (as arXiv:1902.07811 quotes them). On average r²SCAN's were 0.28 eV (5.9%) off, PBEsol's 0.20 eV (4.2%) and RPBE's 0.41 eV (8.7%), mostly too low, where our mark was 5%. Their changes between faces were 38 to 43% off, against a mark of 35%, though about 89% had the right sign.", "doubts": ["Some of these results are doubtful; see the notes after them."], "results": {"r²SCAN": {"ballistic_conductance_along": {"[0001]": {"in_quanta_of_2e2_over_h": 2.99, "per_area_of_the_cross_section_per_fOhm_m2": 0.398, "the_bulk's_per_fOhm_m2": 0.532, "over_the_bulk's": 0.749, "quanta_with_the_chemical_potential_shifted_by_eV": {"-0.2": 4.41, "-0.1": 4.28, "+0.1": 2.1, "+0.2": 2.35}, "conductivity_over_the_bulk's_if_all_states_had_one_lifetime": 0.436}}, "density_of_states_at_the_chemical_potential_per_eV_and_atom_of_the_conductor": 0.262, "the_bulk's_density_of_states": 0.19, "work_function_eV": 4.63, "excess_energy_eV_per_atom": 0.601, "excess_energy_per_nominal_surface_J_m2": 1.43}, "PBEsol": {"lengths_scaled_by": 1.0001, "ballistic_conductance_along": {"[0001]": {"in_quanta_of_2e2_over_h": 2.91, "per_area_of_the_cross_section_per_fOhm_m2": 0.388, "the_bulk's_per_fOhm_m2": 0.572, "over_the_bulk's": 0.678, "quanta_with_the_chemical_potential_shifted_by_eV": {"-0.2": 4.08, "-0.1": 4.42, "+0.1": 1.9, "+0.2": 3.02}, "conductivity_over_the_bulk's_if_all_states_had_one_lifetime": 0.411}}, "density_of_states_at_the_chemical_potential_per_eV_and_atom_of_the_conductor": 0.287, "the_bulk's_density_of_states": 0.234, "work_function_eV": 4.59, "excess_energy_eV_per_atom": 0.608, "excess_energy_per_nominal_surface_J_m2": 1.44}, "RPBE": {"lengths_scaled_by": 1.0197, "ballistic_conductance_along": {"[0001]": {"in_quanta_of_2e2_over_h": 2.41, "per_area_of_the_cross_section_per_fOhm_m2": 0.309, "the_bulk's_per_fOhm_m2": 0.614, "over_the_bulk's": 0.504, "quanta_with_the_chemical_potential_shifted_by_eV": {"-0.2": 4.01, "-0.1": 4.38, "+0.1": 2.55, "+0.2": 3.79}, "conductivity_over_the_bulk's_if_all_states_had_one_lifetime": 0.332}}, "density_of_states_at_the_chemical_potential_per_eV_and_atom_of_the_conductor": 0.222, "the_bulk's_density_of_states": 0.274, "work_function_eV": 4.45, "excess_energy_eV_per_atom": 0.472, "excess_energy_per_nominal_surface_J_m2": 1.08}}, "agreement_on_the_conductance_per_area": {"[0001]": {"range_across_methods_as_percent_of_their_mean": 24, "it_is": "below the bulk's in every method"}}, "inside_the_wire": {"about": "In r²SCAN. The shares of the conductance along [0001] weigh each state by its projections on the atoms' spheres, which favour d orbitals.", "a_bond_joins_atoms_of_the_ideal_cut_within_A": 3.0, "percent_of_the_bulk's_bonds_lost": 29, "mean_change_in_a_bond's_length_percent": -0.7, "widest_distance_across_between_nuclei_A": 7.1, "percent_of_atoms_that_lost_a_bond": 75, "percent_of_the_conductance_on_those": 80}, "structure_in_r²SCAN": {"repeat_A": [[4.9895, 0.0, 0.0]], "currents'_directions": {"[0001]": [1.0, 0.0, 0.0]}, "atoms_A": [["Al", -0.002, 5.197, 6.933], ["Al", 3.218, 5.306, 9.27], ["Cu", 0.774, 5.08, 9.209], ["Al", 1.772, 3.119, 8.008], ["Cu", 4.215, 3.284, 8.173], ["Al", 1.767, 7.323, 8.096], ["Cu", 4.278, 7.293, 8.063], ["Al", 3.222, 3.126, 5.674], ["Cu", 0.712, 3.171, 5.684], ["Al", 3.209, 7.158, 5.777], ["Cu", 0.728, 7.169, 5.839], ["Al", 1.781, 5.217, 4.657], ["Cu", 4.261, 5.157, 4.678], ["Al", 0.001, 3.085, 10.592], ["Al", 0.206, 7.288, 10.387], ["Al", -0.204, 1.16, 6.851], ["Al", 1.803, 5.234, 11.583], ["Cu", 4.32, 5.258, 11.488], ["Al", 3.187, 1.152, 9.227], ["Cu", 0.669, 1.222, 9.159]]}, "notes_on_the_results": {"doubts": ["In PBEsol and RPBE the conductance changes by over half within 0.1 eV of the chemical potential, so a small error in the levels would move it much."]}, "run_times": ["r²SCAN relaxation of a bulk crystal, in VASP, 2 runs (5 atoms): 97 to 263 s each on 16 vCPUs (AMD EPYC).", "r²SCAN bands of a bulk crystal, in VASP (5 atoms): 396 s on 32 vCPUs (AMD EPYC).", "PBEsol relaxation of a bulk crystal, in VASP, 2 runs (5 atoms): 46 to 96 s each on 16 vCPUs (AMD EPYC).", "PBEsol bands of a bulk crystal, in VASP (5 atoms): 164 s on 32 vCPUs (AMD EPYC).", "RPBE relaxation of a bulk crystal, in VASP, 2 runs (5 atoms): 24 to 106 s each on 16 vCPUs (Intel Xeon).", "RPBE bands of a bulk crystal, in VASP (5 atoms): 156 s on 32 vCPUs (AMD EPYC).", "PBEsol relaxation of a wire, in VASP, 2 runs (20 atoms): 197 to 274 s each on 32 vCPUs (AMD EPYC).", "r²SCAN relaxation of a wire, in VASP (20 atoms): 675 s on 32 vCPUs (AMD EPYC).", "r²SCAN single point of a wire, in VASP, 4 runs (20 atoms): 368 to 566 s each on 32 vCPUs (AMD EPYC, Intel Xeon).", "r²SCAN bands of a wire, in VASP (20 atoms): 922 s on 32 vCPUs (AMD EPYC).", "r²SCAN single point of a bulk crystal, in VASP (5 atoms): 93 s on 16 vCPUs (AMD EPYC).", "PBEsol bands of a wire, in VASP (20 atoms): 373 s on 32 vCPUs (AMD EPYC).", "PBEsol single point of a bulk crystal, in VASP (5 atoms): 25 s on 16 vCPUs (AMD EPYC).", "RPBE bands of a wire, in VASP (20 atoms): 562 s on 32 vCPUs (AMD EPYC).", "RPBE single point of a bulk crystal, in VASP (5 atoms): 41 s on 16 vCPUs (Intel Xeon)."]}